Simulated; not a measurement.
{"formula": "LiSc2MgHg4", "space_group": "R-3m", "property": "optical response and colour of a metal", "method": {"name": "r²SCAN", "program": "dft", "known_error": "In our tests on 21 metals, its reflectance near 633 nm missed the measured one by 4 percentage points in the median, but by 19 to 28 in copper, TiN and AuAl₂, and in an earlier test by 38 in VN."}, "notes": ["The spectrum is that of independent particles, without local fields or spin–orbit coupling. The free electrons' damping isn't calculated, but taken as 0.1 eV. The transitions between bands are smeared by 0.1 eV, and their lifetimes, which would smooth peaks and dips, are left out.", "A reflectance is a flat surface's at normal incidence, and the colour is that of its mirror reflection in daylight. They and ε are means over polarisations. The film is free-standing and has that mean ε, and the sunlight is AM1.5G. The sphere is far smaller than the wavelength, and a value for a range is a mean over photon energy. The dip is the lowest clear local minimum from 390 to 750 nm, and its place is only rough.", "The lowest plasmon is taken as the first energy at which ε₁ rises through zero with an ε₂ under 2, or under 5 if that zero is sharp. The strongest peak of energy loss can lie far higher. Over 8 eV ε₁ often grazes zero, so the plasmon can be many eV wide, and another zero could have counted. Its energy hasn't been tested against measurement."], "values": {"unscreened_plasma_energy_of_free_electrons_eV": 5.13, "least_unscreened_plasma_energy_over_polarisations_eV": 5.01, "polarisation_of_plasmon_and_onset": "none, as they are those of the mean ε", "lowest_plasmon_eV": 8.73, "interband_onset_eV": null, "reflectance_percent": {"450 nm": 54, "550 nm": 43, "633 nm": 48, "650 nm": 50}, "permittivity_at_633_nm": {"ε1": -1.4, "ε2": 12}, "dip_in_reflectance": {"wavelength_nm": 540, "reflectance_percent": 43}, "interband_ε2": {"0.5 eV": 58, "0.75 eV": 47, "1 eV": 36, "1.25 eV": 18, "1.5 eV": 13, "2 eV": 12, "3 eV": 17, "5 eV": 4.2}, "plasmonic_quality_−ε1/ε2_at_633_nm": 0.11, "colour_CIELAB": {"L*": 73, "a*": 6, "b*": -9, "C*": 11}, "sunlight_absorbed_by_an_opaque_piece_percent": 38, "daylight_through_a_10_nm_film_percent": 32, "width_of_hyperbolic_range_eV": 0.0, "absorption_of_a_small_sphere_in_water_um2_per_um3": {"400 to 700 nm": 16, "700 to 1350 nm": 6.7}, "mean_interband_ε2_from_800_to_2500_nm": 33}, "structure": {"cell": {"a": 4.838, "c": 23.704}, "sites": [["Li", "3a", 0, 0, 0], ["Sc", "6c", 0, 0, 0.2492], ["Mg", "3b", 0, 0, 0.5], ["Hg", "6c", 0, 0, 0.1218], ["Hg", "6c", 0, 0, 0.3723]], "relaxed_in": "r²SCAN", "starting_structure": "a calculated one from the Alexandria database"}, "ground_state": {"method": "r²SCAN", "program": "dft", "energy_above_hull_meV_per_atom": 0, "magnetic_order": "none"}, "notes_on_the_results": {"notes": ["The free electrons' plasma energy is 5.13 eV (5.2 across c and 5.0 along c). The mean ε₁ first rises through zero at 2.05 eV, but with an ε₂ of 12 that is too damped to count as a plasmon. The lowest zero that is sharp, or has little loss, is the plasmon at 8.73 eV.", "Up to 8 eV, the mean ε₂ of the transitions between bands has local peaks of 20 at 2.7 eV and 5.2 at 6.1 eV. It is already over 1 at 0.3 eV, the lowest energy that is looked at, so no onset is given. A clear window, in which it stays under 1 just above the plasmon, is looked for only where the plasmon lies under 5 eV.", "Between 0.5 and 5 eV, a small sphere of it in water absorbs with its most prominent peak at 2.02 eV, where its cross-section for each volume is 17 μm² per μm³ and ε is −1.0 + 12i for the polarisation that absorbs most. By 5 eV that cross-section has risen further, to 128. The sphere's plasmon needs ε₁ near −3.5 and a small ε₂.", "From 2.04 eV to 2.09 eV, ε₁ is negative for one polarisation and positive for another. But to count as hyperbolic it has to be larger in size than ε₂ in both, and no such range is 0.05 eV wide. Within that stretch it comes nearest at 2.06 eV, where ε is 0.33 + 12i across c and −0.44 + 12i along c."]}, "run_times": {"this_property": ["r²SCAN single point with independent-particle optics (8 atoms, 392 k-points, 116 bands, k·p interpolation between the k-points): 1.9 min on 4 vCPUs (Intel Xeon)."]}}